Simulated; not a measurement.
{"formula": "BaNd2O4", "space_group": "Pnma", "property": "pair of antisites", "of": {"defect": "Ba and Nd on each other's sites", "charge": 0}, "method": {"name": "r²SCAN supercell, relaxed in a fixed cell", "program": "our DFT code", "known_error": "It wasn't checked against measurement; in our tests larger cells changed it by up to 0.52 eV, and may change it by more where the two atoms aren't neighbours or leave their sites."}, "notes": ["Two nearby atoms of unlike elements, from among Ba and Nd, were exchanged in a supercell of 84 atoms that repeats every 10.6 Å, and all atoms were relaxed in the fixed cell.", "Only the neutral defect was calculated, though in a crystal with a gap a charged one may cost less.", "An element's sites are numbered in the order in which the structure lists them.", "The remaining notes are on the crystal's structure and ground state.", "Nd is calculated as trivalent, with its 4f electrons held in the core, so their moment and levels are left out. Its PAW file is pslibrary's, regenerated with an added f projector that was set by agreement with VASP.", "The gap in r²SCAN is usually too narrow, but the 4f levels that are left out, above all Pr's and Tb's, can really lie inside a wide gap, and make the real one narrower still."], "caution": "The crystal's structure or ground state is in some doubt; see the notes after the results.", "structure": {"cell": {"a": 10.631, "b": 3.617, "c": 12.523}, "sites": [["Ba", "4c", 0.2495, 0.25, 0.1473], ["Nd", "4c", 0.075, 0.25, 0.8874], ["Nd", "4c", 0.0811, 0.25, 0.389], ["O", "4c", 0.0705, 0.25, 0.5771], ["O", "4c", 0.2873, 0.25, 0.8284], ["O", "4c", 0.376, 0.25, 0.5179], ["O", "4c", 0.4869, 0.25, 0.2828]], "relaxed_in": "r²SCAN", "starting_structure": "a calculated one from the Materials Project"}, "values": {"energy_to_exchange_two_nearby_atoms_eV": 1.47}, "ground_state": {"method": "r²SCAN", "program": "our DFT code", "energy_above_hull_meV_per_atom": 0, "magnetic_order_without_4f_moments": "none"}, "notes_on_the_results": {"notes": ["The cheapest pair is Ba–Nd2 (3.52 Å), whose exchange takes 1.47 eV.", "The mean distance to the atoms that were nearest to each site goes from 2.86 to 2.73 Å with Nd on Ba's site (8 O, which end at 2.40 to 3.47 Å) and from 2.41 to 2.65 Å with Ba on Nd2's site (6 O). Those atoms are each site's nearest before the swap, and needn't be so afterwards. The distances that shorten by 0.4 Å or more, to under 3.6 Å, are 1 Nd–O from 2.93 to 2.40 Å, 1 Nd–O from 3.89 to 3.47 Å and 2 O–O from 3.90 to 3.48 Å.", "The crystal's gap in r²SCAN is 3.59 eV, and the swap leaves no level deep in it, and no free electrons or holes.", "A learned potential (PET-OMat) gave DFT its first guesses, and found no other low minimum by pushing the atoms around this pair, leaving aside any in which it goes back. Also relaxed: Ba–Nd2 (3.55 Å) from its first guess, 0.05 eV higher; Ba–Nd2 (3.55 Å) from a pushed guess, 0.12 eV higher; Ba–Nd1 (3.92 Å), 0.15 eV higher; Ba–Nd1 (3.97 Å) from its first guess, 0.33 eV higher; Ba–Nd1 (3.97 Å) from a pushed guess, 0.36 eV higher; Ba–Nd1 (3.75 Å), 0.40 eV higher.", "The remaining notes are on the crystal's structure and ground state.", "Learned potentials relaxed some other structures of this formula and put them higher, and DFT didn't calculate them, so one may still be lower."]}, "run_times": {"this_property": ["The learned potential PET-OMat, relaxations of a supercell with an antisite pair (84 atoms, 5 defect positions): 42 s on 16 vCPUs (Intel Xeon).", "Our DFT code, r²SCAN relaxation in a fixed cell, 8 runs (84 atoms, 4 k-points): from 30 s to 70 s (both of those: 5 steps) on 16 vCPUs (Intel Xeon), summing to 5.9 min.", "Our DFT code, r²SCAN single point, 18 runs: from 12 s (28 atoms, 81 k-points) to 2.3 min (84 atoms, 3×3×3 k-mesh) on 16 vCPUs, summing to 17 min.", "Our DFT code, r²SCAN single point (28 atoms, 12 k-points): 27 s on 4 vCPUs (Intel Xeon).", "Together these used 6.5 vCPU-hours.", "Its runs, timed or not, include those on the perfect crystal."]}}